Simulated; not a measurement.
{"formula": "Rb2NaScBi2", "space_group": "Ibam", "property": "electric field gradients and quadrupole couplings", "method": {"name": "r²SCAN+rVV10", "program": "dft", "known_error": "In our tests on 74 crystals, 83 quadrupole couplings of various elements lay typically 10% from the measured ones, and within 25% four times in five, though small ones can be far off."}, "notes": ["The gradients are for atoms at rest. Vzz is the tensor's principal value of largest size. A coupling is the size of eQVzz/h, for the isotope's tabulated quadrupole moment Q (Stone, IAEA, INDC(NDS)-0833, 2021, and for Bi arXiv:2503.19488). The gradients are calculated with harder PAW data than usual, which can change the gradients at elements other than Bi by about a tenth.", "Spin–orbit coupling is left out, which can move the gradients at and beside Bi. In our tests it moved some heavy elements' by next to nothing, and Bi's in Bi₂Se₃ by over half.", "The remaining notes are on the crystal's structure and ground state.", "With spin–orbit coupling a gap in r²SCAN+rVV10 is usually too narrow, so it needn't be nearer the real one than the gap without."], "caution": "Some of these results are doubtful; see the notes after them.", "structure": {"cell": {"a": 7.416, "b": 16.753, "c": 7.325}, "sites": [["Rb", "8j", 0.2209, 0.176, 0], ["Na", "4a", 0, 0, 0.25], ["Sc", "4b", 0.5, 0, 0.25], ["Bi", "8j", 0.2177, 0.402, 0]], "relaxed_in": "r²SCAN+rVV10", "starting_structure": "a calculated one from the Alexandria database"}, "values": {"sites": {"Rb": {"Vzz_1e21_V_per_m2": -0.91, "asymmetry": 0.81, "isotope": "87Rb", "quadrupole_coupling_size_MHz": 2.95, "highest_NQR_line_MHz": 1.63}, "Na": {"Vzz_1e21_V_per_m2": -0.76, "asymmetry": 0.86, "isotope": "23Na", "quadrupole_coupling_size_MHz": 1.91, "highest_NQR_line_MHz": 1.07}, "Sc": {"Vzz_1e21_V_per_m2": -1.88, "asymmetry": 0.26, "isotope": "45Sc", "quadrupole_coupling_size_MHz": 10.0, "highest_NQR_line_MHz": 2.13}, "Bi": {"Vzz_1e21_V_per_m2": 19.7, "asymmetry": 0.04, "Vzz_axis": "at 86° to its shortest bond (to Sc)", "isotope": "209Bi", "quadrupole_coupling_size_MHz": 201, "highest_NQR_line_MHz": 33.5}}}, "ground_state": {"method": "r²SCAN+rVV10", "program": "dft", "energy_above_hull_meV_per_atom": 0, "magnetic_order": "none"}, "notes_on_the_results": {"notes": ["Among the atoms of Bi, Vzz lies along 2 different directions.", "By Löwdin's projections, Bi's p orbital along the axis of Vzz holds 1.49 electrons, and the two across it 1.50 each on average. These counts move charge from anions to cations, so they compare only between sites with like neighbours, and to about 0.03 electron. In our tests an imbalance of under 0.2 electron followed the gradient poorly.", "Where the asymmetry is near 1, Vzz's sign and axis say little.", "The remaining notes are on the crystal's structure and ground state.", "Spin–orbit coupling narrows the gap in r²SCAN+rVV10 little, if at all. In our tests on such compounds of Pb, Bi or Po, that gap was typically 20 to 30% narrower than HSE06's, which may itself be too wide."]}, "run_times": {"this_property": ["r²SCAN+rVV10 single point with electric field gradients (12 atoms, 75 k-points, 800 eV cutoff): 3.1 min on 4 vCPUs (Intel Xeon).", "r²SCAN+rVV10 single point (12 atoms, 75 k-points): 46 s on 4 vCPUs (Intel Xeon).", "Together these used 15 vCPU-minutes."]}}